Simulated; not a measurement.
{"formula": "YMnCoC2", "space_group": "I-4m2", "property": "magnetic ordering temperature, exchange couplings and magnons", "method": {"name": "r²SCAN linear response, with a classical Monte Carlo", "program": "The DFT code and UppASD 6.0.2"}, "notes": ["The spins are turned slightly, with all the electrons free to relax, and the energy is mapped on E = −Σ J e·e over pairs of unit vectors, so a positive J favours parallel spins.", "The model leaves out anisotropy, which can hold a collinear order against a small gain.", "The Curie–Weiss temperature is much rougher than an ordering temperature, and can have the wrong sign where couplings compete.", "A coupling's neighbours are the number of such pairs that an atom of its first site has, on average.", "The remaining notes are on the crystal's structure and ground state.", "r²SCAN puts the magnetic metals Cr, Fe and Co too low in energy beside many of their compounds, so one that has been made can seem unstable, most of all where that element is among its competing phases.", "r²SCAN can give a metal moments that are too large, or that the real one lacks, and can choose the wrong order."], "caution": "Some of these results are doubtful; see the notes after them.", "values": {"neel_temperature_K": null, "mean_field_temperature_K": null, "curie_weiss_temperature_K": 72, "model_keeps_the_order": false, "magnon_bandwidth_meV": null, "mean_spins_with_what_they_induce_μB": {"Mn": 0.96, "Co": 0.21}, "chief_couplings": [{"pair": "Mn–Co", "distance_Å": 2.43, "neighbours": 4, "spins": "opposed", "J_meV": -9.4}, {"pair": "Mn–Co", "distance_Å": 4.86, "neighbours": 2, "spins": "parallel", "J_meV": 1.5}, {"pair": "Mn–Co", "distance_Å": 5.95, "neighbours": 4, "spins": "parallel", "J_meV": 0.6}, {"pair": "Mn–Co", "distance_Å": 5.95, "neighbours": 4, "spins": "parallel", "J_meV": -0.5}, {"pair": "Mn–Mn", "distance_Å": 3.43, "neighbours": 4, "spins": "parallel", "J_meV": 9.7}, {"pair": "Mn–Mn", "distance_Å": 4.85, "neighbours": 4, "spins": "parallel", "J_meV": -1.8}, {"pair": "Mn–Mn", "distance_Å": 6.86, "neighbours": 4, "spins": "parallel", "J_meV": 3.2}, {"pair": "Co–Co", "distance_Å": 3.43, "neighbours": 4, "spins": "parallel", "J_meV": -2.4}]}, "structure": {"cell": {"a": 3.431, "c": 9.714}, "sites": [["Y", "2a", 0, 0, 0], ["Mn", "2c", 0, 0.5, 0.25], ["Co", "2d", 0, 0.5, 0.75], ["C", "4e", 0, 0, 0.3426]], "relaxed_in": "r²SCAN", "starting_structure": "a guess, made by putting other elements into a known structure and scaling its cell"}, "ground_state": {"method": "r²SCAN", "program": "dft", "energy_above_hull_meV_per_atom": 202, "magnetic_order": "antiferromagnetic"}, "notes_on_the_results": {"notes": ["In this calculation it is a metal.", "All of one atom's couplings add up to: Mn +73.6, Co +28.0 meV. In such a sum each counts as positive where it favours this order. The model fades them out between 12 and 24 Å, and each sum is of the faded ones, though the chief couplings are given whole. In the model, parallel spins lie 37 meV per spin above this order, with the structure held.", "Cooled in UppASD, the model ends in a spiral or canted state, 1.7 meV per spin below this order. That gain is 6.4% of the cooled state's energy. In that state the Mn–Co pairs at 4.86 Å that are parallel in this order have a mean cosine of 0.00, and the Mn–Co pairs at 5.95 Å that are parallel in this order have a mean cosine of 0.00.", "In a classical Monte Carlo (UppASD) the cooled state orders at 159 K, against 244 K in mean field. Since that state isn't the collinear order that was calculated, neither of its temperatures is given as a value. Couplings from small turns may not hold so far from the calculated order, so they suggest only that turning some spins would lower it. Moments this small change their size as they turn, which the model leaves out, so the temperatures may be wrong by a factor of two or more.", "The response is on a k-mesh of 980 points, with a smearing of 0.1 eV.", "A metal's distant couplings converge slowly. In our test on 142 metals of up to 16 atoms, by the force theorem, a k-mesh 1.5 times as fine, with the couplings faded out by 36 Å, changed the mean-field temperature by a median 1%. It changed those stiffnesses and magnon speeds that we would give as values by a median 3%, and one in ten by over 14%, and it reversed the order's stability against small turns in 9 of the metals."]}, "run_times": {"this_property": ["r²SCAN single point (10 atoms, 128 k-points, spin-polarised, light settings): 15 s on 4 vCPUs (AMD EPYC).", "r²SCAN single point with exchange couplings (10 atoms, 980 k-points, spin-polarised): 25 min on 8 vCPUs (Intel Xeon).", "UppASD, classical Heisenberg Monte Carlo temperature scan with the model's ground state (4 spins and 3,960 couplings per cell, supercells of some thousands of spins): 10 min on 4 vCPUs (AMD EPYC).", "Together these used 4.0 vCPU-hours."]}}